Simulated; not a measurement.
{"formula": "KTlCl4", "space_group": "I4_1/a", "property": "dielectric response", "method": {"name": "r²SCAN perturbation theory for the field, and r²SCAN+rVV10 finite displacements for the vibrations, at 0 K", "program": "dft", "known_error": "In our tests against measurements, in r²SCAN, electronic permittivities of main-group and closed-shell compounds were typically 4% too high (65 crystals), and static ones under 20 were 4% off (85, mostly measured at room temperature)."}, "notes": ["The indices and the reflectance, at normal incidence, hold well below the gap and above the vibrations, and the polarisability is by Clausius and Mossotti's relation. A single permittivity is a mean over directions, and the single index and the reflectance follow from the mean electronic permittivity. The principal indices are listed lowest first, and the birefringence is their spread.", "Tensors have x along a and y in the plane of a and b, and a Born tensor is that of the atom at its site's listed position, with a row for each direction of the field.", "The listed frequencies are harmonic, at Γ and transverse, with each degenerate set given once. Stability away from Γ wasn't calculated.", "The values leave out spin–orbit coupling.", "The remaining notes are on the crystal's structure and ground state.", "The gap of a halide in r²SCAN+rVV10 is typically 25 to 35% too narrow, by our tests."], "caution": "The crystal's structure or ground state is in some doubt; see the notes after the results.", "values": {"static_permittivity": 8.43, "electronic_permittivity": 2.99, "ionic_permittivity": 5.44, "refractive_index": 1.73, "principal_refractive_indices": [1.72, 1.736, 1.736], "birefringence": 0.016, "reflectance_below_the_gap": 0.072, "electronic_polarisability_Å3_per_formula_unit": 16.8, "static_permittivity_tensor": [[8.71, 0, 0], [0, 8.71, 0], [0, 0, 7.88]], "electronic_permittivity_tensor": [[3.01, 0, 0], [0, 3.01, 0], [0, 0, 2.96]], "born_charges_e": [{"site": "K", "mean": 1.3, "tensor": [[1.33, -0.08, 0], [0.08, 1.33, 0], [0, 0, 1.23]]}, {"site": "Tl", "mean": 2.91, "tensor": [[2.84, 0.11, 0], [-0.11, 2.84, 0], [0, 0, 3.05]]}, {"site": "Cl", "mean": -1.05, "tensor": [[-0.94, 0.34, -0.25], [0.35, -1.14, 0.32], [-0.24, 0.42, -1.07]]}], "infrared_active_frequencies_cm-1": [45, 51, 86, 89, 138, 153, 265, 275], "permittivity_that_each_adds": [2.81, 1.05, 0.08, 0.04, 0.62, 0.36, 0.15, 0.33], "other_optical_frequencies_cm-1": [34, 44, 70, 76, 78, 94, 103, 110, 120, 138, 143, 146, 275, 279, 282, 285], "highest_polar_longitudinal_frequency_cm-1": 300}, "structure": {"origin_choice": 2, "cell": {"a": 6.888, "c": 14.901}, "sites": [["K", "4a", 0, 0.25, 0.125], ["Tl", "4b", 0, 0.25, 0.625], ["Cl", "16f", 0.1733, 0.0037, 0.7138]], "relaxed_in": "r²SCAN+rVV10", "starting_structure": "a measured one from the Crystallography Open Database"}, "ground_state": {"method": "r²SCAN+rVV10", "program": "dft", "energy_above_hull_meV_per_atom": 0, "magnetic_order": "none"}, "notes_on_the_results": {"notes": ["Of the 5.44 that the ions add to the mean permittivity, 2.81 comes from the vibration at 45 cm⁻¹ (kinetic energy 89% Cl), 1.05 from that at 51 cm⁻¹ (67% Cl and 28% Tl) and 0.62 from that at 138 cm⁻¹ (57% K and 43% Cl). The polar vibrations' mean frequency, weighted by what each adds and taken over inverse squares, is 54 cm⁻¹.", "The lowest optical vibration's kinetic energy is 79% Tl and 16% Cl, and the highest one's 100% Cl.", "The structure's symmetry forbids piezoelectricity.", "The remaining notes are on the crystal's structure and ground state.", "Only estimates put some other structures of this formula higher, so one may still be lower. They rest on stored DFT results in the DFT code's r²SCAN, shifted by a fit to the scale of the DFT code's r²SCAN+rVV10. Only the shift depends on structures that a learned potential relaxed."]}, "run_times": {"this_property": ["r²SCAN+rVV10 finite-difference Γ-point phonons with their ground state (12 atoms, 4×4×4 k-mesh): 54 s on 16 vCPUs (AMD EPYC).", "r²SCAN DFPT permittivity and Born charges with their ground state (12 atoms, 4×4×4 k-mesh, further k-points of its own for the field's response): 13 s on 16 vCPUs (Intel Xeon).", "Together these used 18 vCPU-minutes."]}}